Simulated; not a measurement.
{"material": "amorphous Si₈₀Ca₂₀ oxynitride with 52% N", "nominal_atomic_percent": {"Ca": 8.24, "N": 30.59, "O": 28.24, "Si": 32.94}, "how_its_cells_were_made": "The learned potential PET-MAD-S 1.6 cooled 6 melts of about 98 atoms (starting temperature 3700 to 4200 K) at 82 to 93 K/ps, with its pressure corrected to DFT's, to 45% of their starting temperature, and then to 300 K in a few ps. VASP, in r²SCAN+rVV10 without spin, then relaxed each glass's atoms and volume at 0 K. Springs kept the hot anions from pairing. So fast a quench leaves more disorder than a real glass has, and the composition may really crystallise or unmix.", "cell": "Number 4 of 6. One cell's values scatter about the glass's.", "atoms_in_the_cell": {"Ca": 8, "N": 30, "O": 27, "Si": 32}, "structure": {"method": "A learned potential's quench, last relaxed in r²SCAN+rVV10 by our DFT code.", "cubic_cell_side_angstrom": 10.598, "positions_angstrom": {"Ca": [[3.87, 8.22, 3.76], [4.87, 9.77, 8.56], [4.23, 3.42, 8.34], [9.62, 0.89, 1.99], [10.53, 4.11, 2.68], [5.36, 6.38, 0.28], [8.6, 7.88, 10.27], [8.54, 7.22, 5.25]], "N": [[10.29, 6.37, 1.59], [6.27, 7.58, 2.12], [1.45, 5.73, 3.74], [3.07, 6.97, 5.61], [7.8, 9.94, 1.24], [0.93, 5.39, 6.69], [7.31, 9.94, 9.1], [10.12, 9.86, 8.45], [0.89, 9.9, 5.78], [0.93, 10.17, 2.58], [2.94, 4.19, 4.95], [2.12, 5.96, 0.05], [1.5, 8.91, 10.48], [5.58, 10.37, 2.82], [0.31, 3.03, 5.34], [8.38, 1.49, 7.52], [7.1, 0.91, 4.97], [2.63, 1.75, 6.39], [6.96, 5.04, 3.56], [10.37, 6.51, 9.3], [9.2, 4.16, 7.53], [8.52, 3.08, 3.16], [2.8, 3.91, 1.98], [4.31, 5.97, 2.98], [5.45, 1.53, 7.19], [2.21, 7.34, 8.17], [7.53, 8.87, 4.06], [8.62, 9.58, 6.46], [7.16, 3.47, 5.92], [7.04, 4.3, 0.81]], "O": [[6.72, 6.97, 9.24], [5.08, 7.94, 7.23], [0.89, 2.27, 1.48], [2.09, 1.94, 3.73], [1.95, 7.76, 2.33], [7.09, 5.98, 6.9], [4.04, 7.92, 9.92], [10.52, 8.03, 3.96], [3.69, 10.16, 6.24], [9.21, 5.04, 5.08], [6.04, 2.46, 2.7], [8.8, 2.76, 9.87], [4.41, 4.49, 10.29], [3.53, 1.34, 1.51], [0.35, 2.5, 8.65], [4.57, 1.53, 4.55], [9.54, 10.6, 4.14], [3.44, 9.42, 1.74], [2.38, 3.11, 10.05], [10.33, 7.62, 6.85], [2.1, 10.41, 8.26], [6.75, 3.88, 8.65], [0.17, 4.11, 0.18], [6.66, 1.73, 10.45], [5.25, 10.38, 0.14], [0.63, 0.85, 10.34], [4.56, 5.74, 7.79]], "Si": [[5.93, 6.22, 3.02], [6.9, 9.13, 2.51], [0.92, 10.16, 9.41], [6.99, 1.82, 6.45], [1.93, 2.77, 5.15], [7.12, 3.66, 2.33], [10.3, 4.29, 6.2], [8.01, 4.02, 4.49], [0.31, 9.68, 4.05], [3.59, 7.04, 7.17], [1.83, 9.2, 1.56], [5.95, 6.68, 7.89], [2.95, 4.45, 0.32], [2.14, 0.1, 6.63], [10.27, 9.23, 6.85], [0.82, 2.6, 10.28], [9.38, 2.67, 8.34], [2.5, 7.5, 9.87], [5.92, 1.2, 3.73], [7.25, 3.23, 10.17], [8.47, 10.43, 8.02], [0.35, 5.77, 0.11], [7.55, 4.42, 7.29], [4.47, 0.03, 1.55], [0.64, 6.95, 2.85], [0.63, 6.63, 7.87], [6.91, 0.08, 10.56], [8.13, 10.16, 4.91], [2.04, 5.66, 5.39], [4.25, 1.17, 6.08], [2.37, 2.26, 2.19], [3.05, 4.92, 3.34]]}}, "density": {"method": "The volume that VASP's r²SCAN+rVV10 gave after the learned potential's quench.", "known_error": "It was 4% from the measured density (root mean square) in 45 oxide glasses and dense films.", "g_per_cm3": 2.89}, "thermal_conductivity": {"method": "Calculated by the harmonic theory of Allen and Feldman, in r²SCAN+rVV10 without spin, by our plane-wave PAW DFT code. That relaxed the cell's atoms again at its volume, to 0.003 eV/Å, and found its force constants by perturbation theory, at 500 eV and Γ. They were interpolated to 4×4×4 wavevectors, with the long-ranged forces of the Born charges. A mode's diffusivity sums its couplings to the others by the heat flux, and we gave that sum's delta function a Gaussian's standard deviation of 1.6 meV, which is four spacings of the lower half of the modes. The modes have Bose–Einstein statistics, and the structure is frozen at every temperature. Anharmonicity, the long free paths of sound waves, any electrons' heat and a film's interfaces are left out.", "known_error": "It usually reads low, and it failed its check on films. For about 55 bulk oxide glasses at room temperature, it gave a median 0.8 of the measured value, and 0.65 to 1.1 for eight in ten. About a quarter of those were measured as diffusivities, which we multiplied by our own heat capacities. For 19 oxide and nitride films the median was 0.8 too, but that range was 0.5 to 1.6, and it predicted the changes between one laboratory's films no better than assuming none. In–Zn and In–Ga–Zn oxides read 0.45 to 0.75, and no oxide of Hf or Zr could be checked. Other temperatures are nearly unchecked, and the cold values can be much lower still, as Si₃N₄'s was at 100 K.", "at_300_k_w_per_m_k": 1.02, "along_x_y_and_z_at_300_k_w_per_m_k": [0.951, 0.978, 1.15], "by_temperature_w_per_m_k": {"100 K": 0.431, "150 K": 0.653, "200 K": 0.816, "250 K": 0.935, "300 K": 1.02, "400 K": 1.15, "500 K": 1.22, "600 K": 1.27}}, "dielectric_response": {"method": "Perturbation theory in r²SCAN+rVV10 by our DFT code, on a shifted 2×2×2 mesh, with the ions' part from the harmonic modes at Γ. One soft mode can dominate that part in a cell.", "known_error": "These weren't themselves checked against measurements. In 356 oxide cells both constants were a median 2% above those of a method in VASP, whose static constant erred by about 25% against measured oxides. That one was 1.6 to 1.8 times too high for five of nine films with much La or Zr, and only 0.4 to 0.6 of the four highest measured constants, those of Nb₂O₅, SrTa₂O₆, LaLuO₃ and a bismuth borate.", "electronic_dielectric_constant": 3.34, "static_dielectric_constant": 8.68, "mean_born_charges_e": {"Ca": 2.43, "N": -2.27, "O": -1.93, "Si": 3.14}}, "run_times": ["r²SCAN+rVV10 relaxation, perturbation theory with a field and Allen–Feldman sums in our DFT code (97 atoms): 360 s on 16 vCPUs (AMD EPYC)."]}